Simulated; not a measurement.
{"formula": "ZrTiFe4", "space_group": "F-43m", "property": "relaxed structure and formation energy", "method": {"name": "r²SCAN", "program": "dft", "known_error": "On magnetic metals in our tests, it missed measured formation enthalpies by 0.08 eV per atom and volumes by 2% on average. Its competing phases and elements may have used one too. Put on one zero, their energies agreed within 0.13 meV per atom in nine of ten, but about one magnetic run in fifty ended in another state."}, "notes": ["A learned potential took the relaxation's first steps, and DFT finished it. No distortion of lower symmetry was looked for, except any that an order of spins or orbitals brings, so the crystal may be unstable against one.", "The hull is built from a list of measured and predicted phases of these elements, in the same method. Most of those were relaxed by a learned potential and then loosely by DFT, which in a few left the potential's cell as it was.", "In our tests the cohesive energies of 22 transition metals missed by 0.4 eV per atom on average, and a compound carries its elements' errors in proportion.", "The states at the Fermi level are averaged over about 0.1 eV.", "r²SCAN puts the magnetic metals Cr, Fe and Co too low in energy beside many of their compounds, so one that has been made can seem unstable, most of all where that element is among its competing phases. In our tests, the formation energies of CoSb, Co₂P, Zr₂Co, HfCo₂, FeGe, FeSi and Cr₃Si lay about 0.1 to 0.2 eV per atom above measured ones, but those of Pt's alloys with Cr or Fe (CrPt₃, FePt, FePt₃ and Fe₃Pt) lay about as far below.", "r²SCAN can give a metal moments that are too large, or that the real one lacks, and can choose the wrong order."], "caution": "Some of these results are doubtful; see the notes after them.", "structure": {"cell": {"a": 6.97}, "sites": [["Zr", "4a", 0, 0, 0], ["Ti", "4c", 0.25, 0.25, 0.25], ["Fe", "16e", 0.6247, 0.6247, 0.6247]], "relaxed_in": "r²SCAN", "before_relaxation": {"source": "a calculated one from the Alexandria database", "space_group": "F-43m", "cell": {"a": 6.908}, "sites": [["Zr", "4a", 0, 0, 0], ["Ti", "4c", 0.25, 0.25, 0.25], ["Fe", "16e", 0.6245, 0.6245, 0.6245]]}}, "values": {"formation_energy_eV_per_atom": -0.209, "energy_above_hull_meV_per_atom": 0, "cohesive_energy_eV_per_atom": 5.05, "band_gap_eV": 0.0, "states_at_fermi_level_per_eV_per_atom": 0.66, "unenhanced_sommerfeld_coefficient_mJ_per_K2_per_mol_of_atoms": 1.55, "density_g_per_cm3": 7.11, "volume_Å3_per_atom": 14.11, "magnetic_order": "ferrimagnetic", "kind_of_order_is_decided_in_this_method": true, "net_moment_μB_per_formula_unit": 6.9, "dimensions_of_bonding": 3, "is_polar": false, "nearest_neighbours_Å": {"Fe–Fe": 2.46, "Ti–Fe": 2.89, "Zr–Fe": 2.89}, "neighbours": {"Zr": "12 Fe at 2.89 Å and 4 Ti at 3.02 Å", "Ti": "12 Fe at 2.89 Å and 4 Zr at 3.02 Å", "Fe": "6 Fe (3 at 2.46 and 3 at 2.47 Å), 3 Ti at 2.89 Å and 3 Zr at 2.89 Å [icosahedron]"}, "lowest_mixture_of_other_formulas": [{"formula": "TiFe2", "space_group": "Fd-3m", "share_of_atoms": 0.5, "formation_energy_eV_per_atom": -0.218, "structure_is_by_analogy": true}, {"formula": "ZrFe2", "space_group": "Fd-3m", "share_of_atoms": 0.5, "formation_energy_eV_per_atom": -0.199, "structure_is_from": "the Materials Project"}], "energy_above_that_mixture_meV_per_atom": 0}, "notes_on_the_results": {"notes": ["The formation energy is relative to ω-Zr (lower in r²SCAN than its usual form), ω-Ti (lower in r²SCAN than its usual form) and ferromagnetic bcc Fe.", "The TiFe₂ in the mixture lies 7 meV per atom below a measured form, which is in space group P6_3/mmc (COD 1539904).", "Learned potentials relaxed some other structures of this formula and put them higher, and DFT didn't calculate them, so one may still be lower. The nearest is in space group P-3m1, and is estimated to lie about 15 meV per atom higher.", "The relaxed crystal is itself among the listed phases, one built by analogy with a form of HfZrFe₄."]}, "run_times": {"relaxation_and_ground_state": ["The learned potential PET-OMat, first guess at the structure, which DFT may not use (6 atoms): 12 s on 4 vCPUs (AMD EPYC).", "r²SCAN single point, 4 runs (spin-polarised): from 11 s (6 atoms, 5×5×5 k-mesh) to 49 s (12 atoms, 256 k-points, light settings) on 4 vCPUs (AMD EPYC), summing to 2.1 min.", "r²SCAN relaxation (6 atoms, 8×8×8 k-mesh, spin-polarised, 6 steps): 18 s on 4 vCPUs (AMD EPYC).", "r²SCAN relaxation, 2 runs (12 atoms, 216 k-points, spin-polarised): 34 s (2 steps) and 53 s (8 steps) on 16 vCPUs (AMD EPYC).", "r²SCAN single point, 9 runs: from 7 s (6 atoms, 8×8×8 k-mesh, light settings) to 35 s (12 atoms, 256 k-points, spin-polarised, light settings) on 4 vCPUs (AMD EPYC), summing to 3.2 min.", "r²SCAN single point, 3 runs (12 atoms, spin-polarised): from 16 s (256 k-points, light settings) to 41 s (500 k-points) on 16 vCPUs (AMD EPYC), summing to 79 s.", "r²SCAN single point with band energies (6 atoms, 1,024 k-points, bands at 96 k-points, spin-polarised): 27 s on 4 vCPUs (AMD EPYC).", "Together these used 69 vCPU-minutes."]}}